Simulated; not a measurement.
{"material": "amorphous Si₃N₄", "defect": "Os in place of Si", "method": "These results are calculated by density functional theory, in the hybrid HSE06 unless a key names another functional. The film is modelled by 6 periodic cells, with no surface, which were chosen from 32 for a low energy, a wide gap and few dangling bonds. First learned NEP potentials quenched them from the melt at about 20 K/ps and a chosen density, with springs against gas molecules, and the learned PET-MAD-S 1.6 annealed those. r²SCAN then aged each by keeping whichever of over 100 local disturbances lowered it, and r²SCAN+rVV10 relaxed it to zero stress. Plain r²SCAN then relaxed its atoms once more. Each site is a random Si atom of a cell. The film only relaxes about the defect, and isn't melted or annealed with it, so an impurity that was there during growth may be bonded otherwise. Our plane-wave PAW DFT code relaxed each charge at fixed volume and spin, first in r²SCAN (500 eV) from distorted starts and from the neighbouring charges' structures, and then in HSE06 (450 eV) from the best of those, at Γ. Spin–orbit coupling and zero-point motion are left out. Charged cells have Kumagai and Oba's correction, and vertical levels that of Gake et al., both in our own code, with the film's dielectric constants from perturbation theory in r²SCAN, at Γ in one to three of its cells.", "known_error": "In our tests, mostly on vacancies, H and main-group guests in oxides and nitrides, a site's thermodynamic level in HSE06 moved by 0.05 eV in VASP at the same structures (root mean square), by 0.2 in a cell four times as large, and by 0.2 with 60% more starts, which moved a mean of six sites by 0.1. Most hardly moved, and a few by 1 eV or more. Those starts moved HSE06's vertical levels by 0.4 eV, and formation energies in both HSE06 and r²SCAN by 0.2, apart from two sites in Si₃N₄. Where we compared them, HSE06's gaps of such cells lay from about 1.5 eV under measured ones (SiO₂ and AlN) to about 1 over (Nb₂O₅), so whether a level near an edge is in a real film's gap isn't settled.", "check_against_measurements": "We found no measured level of an identified defect in an amorphous nitride. In HSE06, eleven vertical levels in amorphous oxides were 0.9 eV from measured absorption, photoemission and detrapping energies (root mean square), which misses our bar of 0.6, though an absorption also has the attraction that these leave out. The error in a change was 1.2 eV, against 2.1 for predicting none. HSE06's thermodynamic levels in two silicate glasses failed against redox potentials in melts: under 80% of pairs were in order, and changes were worse than predicting none. A melt compensates each charge and these cells don't, and the errors follow the defect's charge, by about 1 eV for each unit.", "definitions": "A level is the Fermi level at which two relaxed charges are equal in energy, whatever barrier lies between them. A vertical level keeps the atoms of its first charge, and has no attraction between electron and hole. Each method's edges are its own highest filled and lowest empty levels of the same cell with nothing added. They can be tail states, and they and the film's own traps can lie on the miscoordinated atoms that a fast quench leaves. U is the level at which a charge gains an electron less that at which it loses one. It is given only at sites where every carrier is on or beside the defect, and the spin on the Os changes in both steps with no bond between anions made or broken, so its mean needn't be the difference of the mean levels. A carrier counts as spread if under about half of it lies in a sphere of 15 atoms' volume. So small a cell can't hold a shallow, hydrogen-like state. A state with no unpaired electron is spin-restricted. Each method has its own state of each charge, which is the lowest that it found, except that one with a spread carrier has to be 0.7 eV lower to count, and one with a carrier trapped elsewhere 0.5 eV. Charges that weren't tried can be lower, as the film itself can trap further carriers. A bond is any contact within 0.45 Å of the covalent radii's sum that no third atom bridges at over 80°. Formation energies have the Fermi level at the method's own valence edge, and exchange atoms with hcp Os and Si. They leave out what the glass itself gained, where undoing the defect shows a gain. If the Os held all the change, its formal valence would be the charge plus 4. An atom's spin or share is that in its Voronoi cell.", "charges_tried": ["+2", "+1", "0", "−1", "−2"], "site": "6 of 6", "place_angstrom": [8.48, 1.75, 4.43], "bonds_of_the_Si_that_was_there_in_r2scan": "N at 1.77, N at 1.78, N at 1.79, N at 1.82, N at 2.17 Å", "the_host_cells_atoms_by_number_of_bonds_in_r2scan": {"N": {"2": 1, "3": 60, "4": 3}, "Si": {"4": 46, "5": 2}}, "structure_before_relaxing_made_from_the_r2scan_host": {"lattice_angstrom": [[10.866, -0.088, 0.295], [-0.088, 10.494, 0.04], [0.295, 0.04, 10.724]], "positions_angstrom": {"N1": [0.56, 8.47, 8.02], "N2": [6.77, 1.31, 4.65], "N3": [5.46, 4.02, 6.15], "N4": [11.08, 0.32, 6.67], "N5": [6.6, 5.44, 7.87], "N6": [0.58, 2.93, 6.94], "N7": [1.44, 10.17, 0.39], "N8": [7.88, 6.0, 10.3], "N9": [8.5, 2.17, 2.71], "N10": [9.16, 0.1, 4.57], "N11": [7.4, 5.54, 5.11], "N12": [8.8, 4.0, 6.97], "N13": [10.14, 1.67, 0.5], "N14": [2.56, 9.46, 6.2], "N15": [0.53, 8.18, 5.36], "N16": [10.78, 8.97, 2.85], "N17": [2.85, 3.93, 5.92], "N18": [7.27, 5.29, 2.46], "N19": [3.77, 9.6, 8.88], "N20": [6.74, 8.08, 8.52], "N21": [9.9, 2.83, 4.82], "N22": [2.49, 5.02, 10.79], "N23": [3.82, 8.86, 0.98], "N24": [2.73, 0.16, 2.77], "N25": [8.17, 10.1, 2.03], "N26": [4.64, 6.51, 2.17], "N27": [5.17, 9.72, 3.69], "N28": [9.37, 2.07, 8.68], "N29": [5.74, 4.02, 1.01], "N30": [5.74, 1.39, 2.04], "N31": [5.2, 10.49, 7.02], "N32": [3.22, 2.82, 1.86], "N33": [2.08, 2.42, 10.16], "N34": [2.97, 1.57, 7.5], "N35": [4.16, 4.04, 8.75], "N36": [0.48, 3.46, 2.01], "N37": [10.99, 0.88, 2.86], "N38": [0.36, 0.39, 8.91], "N39": [8.87, 3.8, 0.54], "N40": [10.94, 6.4, 10.22], "N41": [3.0, 8.14, 3.52], "N42": [2.31, 6.0, 8.01], "N43": [2.71, 6.46, 5.18], "N44": [4.73, 4.79, 3.91], "N45": [5.19, 7.09, 4.96], "N46": [8.89, 6.88, 6.83], "N47": [2.33, 7.55, 10.11], "N48": [9.02, 7.32, 1.6], "N49": [9.65, 6.61, 4.09], "N50": [7.03, 9.1, 5.88], "N51": [7.68, 1.71, 10.8], "N52": [6.64, 2.66, 8.36], "N53": [9.05, 9.47, 7.54], "N54": [0.88, 6.53, 1.98], "N55": [0.31, 5.39, 5.89], "N56": [9.08, 8.6, 9.98], "N57": [6.46, 8.27, 0.68], "N58": [6.57, 10.36, 9.38], "N59": [4.82, 1.87, 10.21], "N60": [4.96, 6.52, 9.99], "N61": [7.26, 7.85, 3.43], "N62": [4.25, 1.96, 4.33], "N63": [1.7, 2.18, 4.42], "N64": [8.2, 1.24, 6.52], "Si65": [0.89, 9.34, 6.56], "Si66": [2.95, 9.13, 10.43], "Si67": [10.32, 6.74, 5.67], "Si68": [1.88, 3.47, 0.88], "Si69": [6.73, 0.32, 6.06], "Si70": [2.07, 5.41, 6.33], "Si71": [3.76, 9.37, 2.68], "Si72": [5.75, 5.49, 5.22], "Si73": [10.85, 1.45, 8.01], "Si74": [4.27, 3.53, 5.05], "Si75": [6.41, 1.53, 9.67], "Si76": [9.79, 2.87, 1.7], "Si77": [5.62, 3.99, 7.84], "Si78": [1.17, 6.35, 0.41], "Si79": [3.48, 2.45, 9.13], "Si80": [1.11, 10.22, 2.11], "Si81": [9.62, 10.22, 3.07], "Si82": [3.46, 5.54, 9.41], "Si83": [9.39, 6.96, 10.65], "Si84": [1.24, 7.14, 8.8], "Si85": [5.44, 9.52, 8.44], "Si86": [6.53, 6.42, 9.26], "Si87": [8.01, 6.3, 3.68], "Si88": [5.54, 5.07, 2.37], "Si89": [2.92, 1.78, 3.28], "Si90": [7.44, 4.7, 0.83], "Si91": [7.69, 8.43, 1.91], "Si92": [6.12, 8.46, 4.52], "Si93": [4.84, 7.47, 0.77], "Si94": [11.19, 2.34, 3.77], "Si95": [7.95, 5.44, 6.74], "Si96": [9.18, 2.37, 10.31], "Si97": [10.43, 7.3, 2.68], "Si98": [4.79, 2.54, 1.08], "Si99": [10.35, 3.78, 6.24], "Si100": [3.87, 6.66, 3.83], "Si101": [8.17, 2.56, 7.61], "Si102": [7.41, 8.99, 9.97], "Si103": [7.93, 8.29, 7.11], "Si104": [7.45, 1.14, 1.7], "Si105": [10.16, 9.35, 8.9], "Si106": [2.25, 8.09, 5.03], "Si107": [3.48, 10.44, 7.3], "Si108": [5.49, 0.96, 3.66], "Si109": [2.04, 2.47, 6.17], "Si110": [0.99, 1.05, 10.33], "Si111": [9.46, 0.06, 6.2], "Os112": [8.48, 1.75, 4.43]}}, "gap_in_hse06_ev": 3.91, "gap_in_r2scan_ev": 3.02, "levels": [{"charges": "+2/+1", "above_valence_edge_in_hse06_ev": 0.03, "below_conduction_edge_in_hse06_ev": 3.89, "above_valence_edge_in_r2scan_ev": -0.88, "notes_on_hse06": ["Here a carrier lies mainly on the film's atoms beyond the defect's first neighbours at charge +2, in a trap that the film has anyway or that the defect made."]}, {"charges": "+1/0", "above_valence_edge_in_hse06_ev": 0.56, "below_conduction_edge_in_hse06_ev": 3.35, "above_valence_edge_in_r2scan_ev": 0.15}, {"charges": "0/−1", "above_valence_edge_in_hse06_ev": 1.88, "below_conduction_edge_in_hse06_ev": 2.03, "above_valence_edge_in_r2scan_ev": 1.32}, {"charges": "−1/−2", "above_valence_edge_in_hse06_ev": 3.12, "below_conduction_edge_in_hse06_ev": 0.79, "above_valence_edge_in_r2scan_ev": 2.47}], "vertical_levels": [{"from_charge": "+1", "to_charge": "0", "above_valence_edge_in_hse06_ev": 1.16, "below_conduction_edge_in_hse06_ev": 2.76}, {"from_charge": "0", "to_charge": "+1", "above_valence_edge_in_hse06_ev": -0.01, "below_conduction_edge_in_hse06_ev": 3.93, "notes_on_hse06": ["Here it lies within the valence band."]}, {"from_charge": "0", "to_charge": "−1", "above_valence_edge_in_hse06_ev": 2.71, "below_conduction_edge_in_hse06_ev": 1.2}, {"from_charge": "−1", "to_charge": "0", "above_valence_edge_in_hse06_ev": 1.05, "below_conduction_edge_in_hse06_ev": 2.86}, {"from_charge": "−1", "to_charge": "−2", "above_valence_edge_in_hse06_ev": 3.97, "below_conduction_edge_in_hse06_ev": -0.06, "notes_on_hse06": ["Here it lies within the conduction band."]}, {"from_charge": "−2", "to_charge": "−1", "above_valence_edge_in_hse06_ev": 2.2, "below_conduction_edge_in_hse06_ev": 1.71}], "u_by_charge_in_hse06_ev": {"0": 1.32, "−1": 1.24}, "states_in_hse06": [{"charge": "+2", "unpaired_electrons": 2, "carriers": "some trapped elsewhere in the film", "lowest_of_the_charges_tried_at_fermi_levels": "below 0.03 eV", "formation_energy_in_r2scan_ev": 5.42, "correction_included_in_hse06_ev": 1.15, "bonds_of_the_added_Os": "N at 1.84, N at 1.90, N at 1.97, N at 2.00, N at 2.11 Å", "atoms_with_most_spin": [{"atom": "N54", "spin": 0.79, "from_the_added_atom_angstrom": 6.2, "bonds": "Si at 1.69, Si at 1.70 Å"}, {"atom": "Os112", "spin": 0.48}, {"atom": "N9", "spin": 0.35, "from_the_added_atom_angstrom": 2.0, "bonds": "Si at 1.80, Si at 1.80, Os at 1.97 Å"}], "other_minima": [{"uncorrected_energy_over_this_in_hse06_ev": 0.79, "unpaired_electrons": 0, "carriers": "on or beside the defect"}], "unpaired_electrons_tried_in_either_method": [0, 2], "starts": {"HSE06": 2, "r²SCAN": 14}, "largest_force_ev_per_angstrom": 0.019, "relaxed_positions_of_atoms_that_moved_over_0.15_angstrom": {"N2": [6.63, 1.26, 4.73], "N21": [9.99, 3.04, 4.73]}}, {"charge": "+1", "unpaired_electrons": 1, "carriers": "on or beside the defect", "lowest_of_the_charges_tried_at_fermi_levels": "above 0.03 eV and below 0.56 eV", "formation_energy_in_r2scan_ev": 4.54, "correction_included_in_hse06_ev": 0.4, "bonds_of_the_added_Os": "N at 1.84, N at 1.91, N at 1.97, N at 1.99, N at 2.12 Å", "atoms_with_most_spin": [{"atom": "Os112", "spin": 0.47}, {"atom": "N9", "spin": 0.36, "from_the_added_atom_angstrom": 2.0, "bonds": "Si at 1.80, Si at 1.80, Os at 1.97 Å"}], "other_minima": [{"uncorrected_energy_over_this_in_hse06_ev": 0.28, "unpaired_electrons": 3}], "unpaired_electrons_tried_in_either_method": [1, 3], "starts": {"HSE06": 2, "r²SCAN": 15}, "largest_force_ev_per_angstrom": 0.018, "relaxed_positions_of_atoms_that_moved_over_0.15_angstrom": {"N2": [6.62, 1.26, 4.74], "N21": [10.0, 3.03, 4.73]}}, {"charge": "0", "unpaired_electrons": 0, "carriers": "on or beside the defect", "lowest_of_the_charges_tried_at_fermi_levels": "above 0.56 eV and below 1.88 eV", "formation_energy_in_r2scan_ev": 4.69, "bonds_of_the_added_Os": "N at 1.87, N at 1.92, N at 2.01, N at 2.05, N at 2.13 Å", "other_minima": [{"uncorrected_energy_over_this_in_hse06_ev": 0.24, "unpaired_electrons": 2}, {"uncorrected_energy_over_this_in_hse06_ev": 1.01, "unpaired_electrons": 4}], "unpaired_electrons_tried_in_either_method": [0, 2, 4], "starts": {"HSE06": 3, "r²SCAN": 12}, "largest_force_ev_per_angstrom": 0.013, "relaxed_positions_of_atoms_that_moved_over_0.15_angstrom": {"N2": [6.63, 1.24, 4.73], "N9": [8.53, 2.28, 2.6], "N21": [10.01, 3.03, 4.74]}}, {"charge": "−1", "unpaired_electrons": 1, "carriers": "on or beside the defect", "lowest_of_the_charges_tried_at_fermi_levels": "above 1.88 eV and below 3.12 eV", "formation_energy_in_r2scan_ev": 6.01, "correction_included_in_hse06_ev": 0.03, "bonds_of_the_added_Os": "N at 1.97, N at 2.00, N at 2.05, N at 2.07, N at 2.17 Å", "atoms_with_most_spin": [{"atom": "Os112", "spin": 0.69}, {"atom": "N10", "spin": 0.11, "from_the_added_atom_angstrom": 2.0, "bonds": "Si at 1.65, Si at 1.67, Os at 2.00 Å"}], "other_minima": [{"uncorrected_energy_over_this_in_hse06_ev": 0.76, "unpaired_electrons": 3}], "unpaired_electrons_tried_in_either_method": [1, 3, 5], "starts": {"HSE06": 2, "r²SCAN": 16}, "largest_force_ev_per_angstrom": 0.025, "relaxed_positions_of_atoms_that_moved_over_0.15_angstrom": {"N2": [6.63, 1.14, 4.72], "N9": [8.53, 2.33, 2.6], "N10": [9.1, -0.07, 4.64], "N21": [10.07, 3.12, 4.73], "N64": [8.1, 1.13, 6.61], "Os112": [8.47, 1.82, 4.58]}}, {"charge": "−2", "unpaired_electrons": 0, "carriers": "on or beside the defect", "lowest_of_the_charges_tried_at_fermi_levels": "above 3.12 eV", "formation_energy_in_r2scan_ev": 8.48, "correction_included_in_hse06_ev": 0.48, "bonds_of_the_added_Os": "N at 2.04, N at 2.08, N at 2.09, N at 2.13, N at 2.19 Å", "other_minima": [{"uncorrected_energy_over_this_in_hse06_ev": 0.39, "unpaired_electrons": 2}], "unpaired_electrons_tried_in_either_method": [0, 2, 4], "starts": {"HSE06": 2, "r²SCAN": 16}, "largest_force_ev_per_angstrom": 0.019, "relaxed_positions_of_atoms_that_moved_over_0.15_angstrom": {"N2": [6.7, 1.08, 4.67], "N9": [8.56, 2.32, 2.62], "N10": [9.02, -0.24, 4.65], "N21": [10.11, 3.28, 4.72], "N50": [6.91, 8.98, 5.95], "N55": [0.33, 5.48, 6.04], "N64": [8.06, 1.12, 6.64], "Os112": [8.59, 1.85, 4.64]}}]}